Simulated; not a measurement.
{"formula": "Li2(SH)(SeH)", "space_group": "Pm", "property": "orbital make-up of the electronic states", "method": {"name": "r²SCAN, with Löwdin's projections of the states", "program": "our DFT code", "known_error": "In our tests on 61 crystals, our DFT code and VASP agreed within 0.05 eV on a centre and 1 point on a share nine times in ten, but another choice of orbitals often changes a share by 10 to 60% of itself, and typically moves a centre by 0.1 eV, or by 0.3 for an early metal's d and 0.7 for a metal's p."}, "notes": ["Our DFT code projects the states on free atoms' orbitals, made orthogonal by Löwdin's method, and our own script averages over energy, so counts and shares are approximate.", "A shell's centre is the mean energy of the middle 80% of its filled states, over all its element's atoms, and its marks are the means around their 10% and 90% points. Its count includes its share of the bonds, so a formally empty shell has one too.", "Energies are from the valence-band top, and states are counted down to −12 eV, or −17 for Se 4p and S 3p. A shell may have gaps between its marks, so its centre is a mean and needn't be a level. Weight in a distant band can pull a mark far out, and the centre too.", "The shares of the highest filled and the lowest empty state are means over any states that are degenerate with them. Those within 0.3 eV can differ, since a flatter band nearby can outweigh that state.", "The rest of the states lies in shells that aren't named, such as most elements' outer s, or in no orbital, as between the atoms. Most metals' empty p shells aren't projected on, so their neighbours' counts and shares take in part of that weight.", "These states are calculated without spin–orbit coupling, which would split Se 4p.", "The remaining notes are on the crystal's structure and ground state.", "The gap in r²SCAN is typically 20 to 30% too narrow, by our tests."], "structure": {"cell": {"a": 3.978, "b": 6.238, "c": 4.124, "beta": 91.53}, "sites": [["Li", "2c", 0, 0.2576, 0], ["H", "1a", 0.3918, 0, 0.5275], ["H", "1b", 0.5144, 0.5, 0.3539], ["Se", "1a", 0.0237, 0, 0.5021], ["S", "1b", 0.5021, 0.5, 0.0278]], "relaxed_in": "r²SCAN", "starting_structure": "a calculated one from the Open Quantum Materials Database"}, "values": {"filled_shells": {"H 1s": {"electrons_per_atom": 0.6, "centre_eV": -4.3, "lower_mark_eV": -5.1, "upper_mark_eV": -3.1}, "Se 4p": {"electrons_per_atom": 4.9, "centre_eV": -1.55, "lower_mark_eV": -4.3, "upper_mark_eV": -0.5}, "S 3p": {"electrons_per_atom": 5.0, "centre_eV": -2.0, "lower_mark_eV": -4.6, "upper_mark_eV": -0.7}}, "shares_within_0.3_eV_of_the_valence_band_top_percent": {"Se 4p": 65, "S 3p": 33, "the rest": 2}, "shares_within_0.3_eV_of_the_conduction_band_bottom_percent": {"H 1s": 41, "Se 4p": 27, "S 3p": 2, "the rest": 30}, "shares_of_the_highest_filled_state_percent": {"Se 4p": 54, "S 3p": 45, "the rest": 1}, "shares_of_the_lowest_empty_state_percent": {"H 1s": 36, "Se 4p": 22, "S 3p": 3, "the rest": 39}}, "ground_state": {"method": "r²SCAN", "program": "our DFT code", "energy_above_hull_meV_per_atom": 2, "magnetic_order": "none"}, "run_times": {"this_property": ["Our DFT code, r²SCAN single point with density of states (6 atoms, 168 k-points, 1,764-point k-mesh for the density of states): 15 s on 16 vCPUs (Intel Xeon)."]}}